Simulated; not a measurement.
{"formula": "In6GaSn5", "space_group": "Immm", "property": "electric field gradients and quadrupole couplings", "method": {"name": "r²SCAN", "program": "dft", "known_error": "In our tests on 74 crystals, 83 quadrupole couplings of various elements lay typically 10% from the measured ones, and within 25% four times in five, though small ones can be far off."}, "notes": ["The gradients are for atoms at rest. Vzz is the tensor's principal value of largest size. A coupling is the size of eQVzz/h, for the isotope's tabulated quadrupole moment Q (Stone, IAEA, INDC(NDS)-0833, 2021). A site's number counts its element's sites in the structure's order.", "Spin–orbit coupling is left out, which can move the gradients at and beside In and Sn. In our tests it moved some heavy elements' by next to nothing, and Bi's in Bi₂Se₃ by over half.", "The remaining notes are on the crystal's structure and ground state.", "r²SCAN puts grey tin, the reference for Sn, about 0.1 eV per atom too far below white tin, the metal (against the real difference in Mehl et al., arXiv:2010.07168). So a metal's formation energy can be about 0.1 eV too high for each Sn atom, as our fit to measured intermetallics also finds, with a wide scatter. That changes its energy above the hull only where elemental Sn is a competing phase."], "caution": "Some of these results are doubtful; see the notes after them.", "structure": {"cell": {"a": 4.418, "b": 8.6, "c": 16.888}, "sites": [["In", "4g", 0, 0.2178, 0], ["In", "8l", 0, 0.2942, 0.3503], ["Ga", "2b", 0, 0.5, 0.5], ["Sn", "2c", 0.5, 0.5, 0], ["Sn", "4i", 0, 0, 0.2349], ["Sn", "4j", 0.5, 0, 0.366]], "relaxed_in": "r²SCAN", "starting_structure": "a calculated one from the Alexandria database"}, "values": {"sites": {"In1": {"Vzz_1e21_V_per_m2": 5.14, "asymmetry": 0.95, "isotope": "115In", "quadrupole_coupling_size_MHz": 96.0, "highest_NQR_line_MHz": 14.8}, "In2": {"Vzz_1e21_V_per_m2": -2.85, "asymmetry": 0.87, "isotope": "115In", "quadrupole_coupling_size_MHz": 53.1, "highest_NQR_line_MHz": 8.28}, "Ga": {"Vzz_1e21_V_per_m2": -2.29, "asymmetry": 0.84, "Vzz_axis": "along a", "isotope": "69Ga", "quadrupole_coupling_size_MHz": 9.48, "highest_NQR_line_MHz": 5.27}, "Sn1": {"Vzz_1e21_V_per_m2": null}, "Sn2": {"Vzz_1e21_V_per_m2": null}, "Sn3": {"Vzz_1e21_V_per_m2": 3.11, "asymmetry": 0.38}}}, "ground_state": {"method": "r²SCAN", "program": "dft", "energy_above_hull_meV_per_atom": 94, "magnetic_order": "none"}, "notes_on_the_results": {"notes": ["In 10²¹ V/m², Vzz comes out as −1.78 (asymmetry 0.64) at Sn1 and +3.01 (asymmetry 0.40) at Sn2. That isn't given as a value, since it changes much with the k-points.", "At Ga, a coarser mesh of k-points changes the gradient by 12%.", "By Löwdin's projections, Ga's p orbital along the axis of Vzz holds 0.71 electrons, and the two across it 0.66 each on average. These counts move charge from anions to cations, so they compare only between sites with like neighbours, and to about 0.03 electron. In our tests an imbalance of under 0.2 electron followed the gradient poorly.", "At In1, In2 and Sn3, a coarser mesh of k-points may change the gradient by up to a quarter, or by 0.04 × 10²¹ V/m² where it is small.", "Where the asymmetry is near 1, Vzz's sign and axis say little.", "The remaining notes are on the crystal's structure and ground state.", "The crystal's relaxation moved far from the starting structure."]}, "run_times": {"this_property": ["r²SCAN single point with electric field gradients, 2 runs (12 atoms): 12 s (288 k-points) and 16 s (648 k-points) on 16 vCPUs (AMD EPYC).", "r²SCAN single point (12 atoms, 288 k-points): 14 s on 16 vCPUs (AMD EPYC).", "Together these used 11 vCPU-minutes."]}}